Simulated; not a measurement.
{"material": "MoSSe on Mo₀.₂₅W₀.₇₅Te₂", "family": "stacked monolayers of transition-metal dichalcogenides", "design": {"first": "Mo0.25W0.75Te2", "second": "MoSSe"}, "what": "The band offsets of one monolayer on another. The barrier for an electron is the second sheet's conduction edge less the first's, and for a hole the first's valence edge less the second's. Where a sheet's two faces are of different elements, the one named last faces the other sheet. A polar sheet's free structure may be given either way up. No sheet's stability was tested. Structures are Cartesian, in Å.", "method": "Each free sheet is relaxed in r²SCAN+rVV10 within its structure type, after a rough relaxation in PBEsol. Its band edges against the vacuum are HSE06's, with r²SCAN's shift by spin–orbit coupling. A slightly strained common cell, relaxed in r²SCAN+rVV10, adds the dipole that joining makes. It stands for a twisted or incommensurate stack, on which the spacing and binding depend. The sheets' mixing of states and screening of each other are left out, as are excitons, and an alloy is one ordered cell. All is in VASP, without spin polarisation.", "check_against_measurements": {"summary": "Five measured barriers for electrons, all between dichalcogenides of Mo, W or Pt, were missed by 0.07 eV on average, and the difference between two that share a sheet by 0.13 eV, against 0.29 for predicting no change. Three are differences of excitons' energies that neglect their binding, so are probably too small (Baranowski 2017, Catanzaro 2023, Zhao 2024), one is converted from a valence offset (Li 2021, with Goryca 2019's gaps), and the only one from tunnelling spectra was missed by 0.26 eV (Zhang 2025). No polar sheet, no sheet of Zr, Hf or Pd, and no gap or binding energy was checked.", "properties": {"barrier for electrons": {"bar": "missed, with only five measured junctions and four independent changes, where it asks for six of each (their error in a change was 0.13 eV, against 0.29 for predicting none)", "least_change_taken_as_resolved": "0.3 eV"}}, "failed": {"barrier for holes": "an error in a change of 1.12 eV, against a bar of 0.35 and 1.07 for predicting no change, mostly through three doubtful measurements among nine"}}, "warnings": ["The telluride alloy is in its prismatic form. Grown crystals with over about 8% of W are distorted semimetals instead (Rhodes et al., arXiv:1610.02480)."], "caution": "Some of these results are doubtful; see the notes after them.", "first": {"name": "Mo0.25W0.75Te2", "formula": "MoW3Te8", "structure_type": "trigonal prisms, with the metals ordered in a 2×2 cell", "edges_against_the_facing_vacuum_eV": {"r2SCAN": {"valence": -4.885, "conduction": -3.723}, "HSE06": {"valence": -5.062, "conduction": -3.582}, "HSE06_with_spin_orbit_shift": {"valence": -4.825, "conduction": -3.601}}, "edges_in_this_cell's_zone": ["K", "K"], "gap_eV": 1.223, "least_direct_gap_eV": 1.223, "vacuum_rise_from_far_to_facing_side_eV": -0.0, "before_relaxing": {"symbols": ["Te", "Mo", "Te", "Te", "W", "Te", "Te", "W", "Te", "Te", "W", "Te"], "cell": [[7.1788, 0.0, 0.0], [-3.5894, 6.217023, 0.0], [0.0, 0.0, 17.58497]], "positions": [[0.0, 2.072341, 7.0], [0.0, 0.0, 8.792485], [0.0, 2.072341, 10.58497], [-1.7947, 5.180853, 7.0], [-1.7947, 3.108512, 8.792485], [-1.7947, 5.180853, 10.58497], [3.5894, 2.072341, 7.0], [3.5894, 0.0, 8.792485], [3.5894, 2.072341, 10.58497], [1.7947, 5.180853, 7.0], [1.7947, 3.108512, 8.792485], [1.7947, 5.180853, 10.58497]]}, "relaxed": {"symbols": ["Te", "Mo", "Te", "Te", "W", "Te", "Te", "W", "Te", "Te", "W", "Te"], "cell": [[7.085691, 0.0, 0.0], [-3.542846, 6.136389, 0.0], [0.0, 0.0, 17.596653]], "positions": [[-0.0, 2.044153, 7.0], [-0.0, 0.0, 8.798326], [-0.0, 2.044153, 10.596653], [-1.772557, 5.114312, 7.0], [-1.767593, 3.070406, 8.798326], [-1.772557, 5.114312, 10.596653], [3.542846, 2.045463, 7.002985], [-0.0, 6.131966, 8.798326], [3.542846, 2.045463, 10.593668], [1.772557, 5.114312, 7.0], [1.767593, 3.070406, 8.798326], [1.772557, 5.114312, 10.596653]]}}, "second": {"name": "MoSSe", "formula": "MoSeS", "structure_type": "trigonal prisms, like MoS₂", "edges_against_the_facing_vacuum_eV": {"r2SCAN": {"valence": -5.475, "conduction": -3.816}, "HSE06": {"valence": -5.696, "conduction": -3.662}, "HSE06_with_spin_orbit_shift": {"valence": -5.606, "conduction": -3.668}}, "edges_in_this_cell's_zone": ["K", "K"], "gap_eV": 1.938, "least_direct_gap_eV": 1.938, "vacuum_rise_from_far_to_facing_side_eV": -0.748, "before_relaxing": {"symbols": ["S", "Mo", "Se"], "cell": [[3.1571, 0.0, 0.0], [-1.57855, 2.734129, 0.0], [0.0, 0.0, 17.374148]], "positions": [[-0.0, 1.822753, 7.0], [0.0, 0.0, 8.576602], [-0.0, 1.822753, 10.374148]]}, "relaxed": {"symbols": ["S", "Mo", "Se"], "cell": [[3.239897, 0.0, 0.0], [-1.619949, 2.805833, 0.0], [0.0, 0.0, 17.215508]], "positions": [[-0.0, 1.870555, 7.0], [-0.0, 0.0, 8.522285], [-0.0, 1.870555, 10.215508]]}}, "alignment": "type II, with electrons in MoSSe and holes in Mo₀.₂₅W₀.₇₅Te₂, 1.21 eV apart", "barriers_from_first_into_second_eV": {"electron": -0.009, "hole": 0.724}, "stack": {"principal_strains": [[-0.0017, -0.0017], [0.0017, 0.0017]], "spacing_A": 3.728, "rigid_binding_meV_per_A2": 17.51, "rise_of_second_sheet_by_the_dipole_eV": 0.057, "before_relaxing": {"symbols": ["Te", "Mo", "Te", "Te", "W", "Te", "Te", "W", "Te", "Te", "W", "Te", "Te", "Mo", "Te", "Te", "W", "Te", "Te", "W", "Te", "Te", "W", "Te", "Te", "Mo", "Te", "Te", "W", "Te", "Te", "W", "Te", "Te", "W", "Te", "Te", "Mo", "Te", "Te", "W", "Te", "Te", "W", "Te", "Te", "W", "Te", "S", "Mo", "Se", "S", "Mo", "Se", "S", "Mo", "Se", "S", "Mo", "Se", "S", "Mo", "Se", "S", "Mo", "Se", "S", "Mo", "Se", "S", "Mo", "Se", "S", "Mo", "Se", "S", "Mo", "Se", "S", "Mo", "Se", "S", "Mo", "Se", "S", "Mo", "Se", "S", "Mo", "Se", "S", "Mo", "Se", "S", "Mo", "Se", "S", "Mo", "Se", "S", "Mo", "Se", "S", "Mo", "Se"], "cell": [[14.146904, 0.0, 0.0], [-7.073451, 12.251579, 0.0], [0.0, 0.0, 24.241161]], "positions": [[0.0, 2.040622, 7.0], [0.0, 0.0, 8.798326], [0.0, 2.040622, 10.596653], [-1.769495, 5.105478, 7.0], [-1.764539, 3.065102, 8.798326], [-1.769495, 5.105478, 10.596653], [3.536727, 2.04193, 7.002985], [1e-06, 6.121374, 8.798326], [3.536727, 2.04193, 10.593668], [1.769496, 5.105478, 7.0], [1.76454, 3.065102, 8.798326], [1.769496, 5.105478, 10.596653], [-3.536725, 8.166412, 7.0], [-3.536726, 6.125789, 8.798326], [-3.536725, 8.166412, 10.596653], [-5.30622, 11.231267, 7.0], [-5.301265, 9.190892, 8.798326], [-5.30622, 11.231267, 10.596653], [1e-06, 8.167719, 7.002985], [-3.536725, 12.247164, 8.798326], [1e-06, 8.167719, 10.593668], [-1.76723, 11.231267, 7.0], [-1.772185, 9.190892, 8.798326], [-1.76723, 11.231267, 10.596653], [7.073452, 2.040622, 7.0], [7.073452, 0.0, 8.798326], [7.073452, 2.040622, 10.596653], [5.303957, 5.105478, 7.0], [5.308912, 3.065102, 8.798326], [5.303957, 5.105478, 10.596653], [10.610178, 2.04193, 7.002985], [7.073453, 6.121374, 8.798326], [10.610178, 2.04193, 10.593668], [8.842948, 5.105478, 7.0], [8.837992, 3.065102, 8.798326], [8.842948, 5.105478, 10.596653], [3.536726, 8.166412, 7.0], [3.536726, 6.125789, 8.798326], [3.536726, 8.166412, 10.596653], [1.767232, 11.231267, 7.0], [1.772187, 9.190892, 8.798326], [1.767232, 11.231267, 10.596653], [7.073453, 8.167719, 7.002985], [3.536727, 12.247164, 8.798326], [7.073453, 8.167719, 10.593668], [5.306222, 11.231267, 7.0], [5.301266, 9.190892, 8.798326], [5.306222, 11.231267, 10.596653], [9.617174, 1.2447, 17.241161], [11.478608, 1.45964, 15.718876], [9.617174, 1.2447, 14.025653], [9.244887, 4.4688, 17.241161], [11.106321, 4.68374, 15.718876], [9.244887, 4.4688, 14.025653], [6.638878, 2.53434, 17.241161], [8.500313, 2.74928, 15.718876], [6.638878, 2.53434, 14.025653], [4.03287, 0.59988, 17.241161], [5.894304, 0.81482, 15.718876], [4.03287, 0.59988, 14.025653], [6.266592, 5.75844, 17.241161], [8.128026, 5.97338, 15.718876], [6.266592, 5.75844, 14.025653], [3.660583, 3.82398, 17.241161], [5.522017, 4.03892, 15.718876], [3.660583, 3.82398, 14.025653], [1.054574, 1.88952, 17.241161], [2.916009, 2.10446, 15.718876], [1.054574, 1.88952, 14.025653], [5.522018, 12.206639, 17.241161], [0.31, 0.17, 15.718876], [5.522018, 12.206639, 14.025653], [5.894305, 8.98254, 17.241161], [7.755739, 9.197479, 15.718876], [5.894305, 8.98254, 14.025653], [3.288296, 7.04808, 17.241161], [5.14973, 7.263019, 15.718876], [3.288296, 7.04808, 14.025653], [0.682287, 5.11362, 17.241161], [2.543722, 5.32856, 15.718876], [0.682287, 5.11362, 14.025653], [12.223182, 3.17916, 17.241161], [-0.062287, 3.3941, 15.718876], [12.223182, 3.17916, 14.025653], [2.916009, 10.27218, 17.241161], [4.777444, 10.487119, 15.718876], [2.916009, 10.27218, 14.025653], [0.310001, 8.33772, 17.241161], [2.171435, 8.552659, 15.718876], [0.310001, 8.33772, 14.025653], [-2.296008, 6.40326, 17.241161], [-0.434574, 6.618199, 15.718876], [-2.296008, 6.40326, 14.025653], [-0.062286, 11.561819, 17.241161], [1.799148, 11.776759, 15.718876], [-0.062286, 11.561819, 14.025653], [-2.668295, 9.62736, 17.241161], [-0.80686, 9.842299, 15.718876], [-2.668295, 9.62736, 14.025653], [8.8726, 7.6929, 17.241161], [-3.412869, 7.907839, 15.718876], [8.8726, 7.6929, 14.025653], [-5.64659, 10.916999, 17.241161], [-3.785156, 11.131939, 15.718876], [-5.64659, 10.916999, 14.025653]]}, "relaxed": {"symbols": ["Te", "Mo", "Te", "Te", "W", "Te", "Te", "W", "Te", "Te", "W", "Te", "Te", "Mo", "Te", "Te", "W", "Te", "Te", "W", "Te", "Te", "W", "Te", "Te", "Mo", "Te", "Te", "W", "Te", "Te", "W", "Te", "Te", "W", "Te", "Te", "Mo", "Te", "Te", "W", "Te", "Te", "W", "Te", "Te", "W", "Te", "S", "Mo", "Se", "S", "Mo", "Se", "S", "Mo", "Se", "S", "Mo", "Se", "S", "Mo", "Se", "S", "Mo", "Se", "S", "Mo", "Se", "S", "Mo", "Se", "S", "Mo", "Se", "S", "Mo", "Se", "S", "Mo", "Se", "S", "Mo", "Se", "S", "Mo", "Se", "S", "Mo", "Se", "S", "Mo", "Se", "S", "Mo", "Se", "S", "Mo", "Se", "S", "Mo", "Se", "S", "Mo", "Se"], "cell": [[14.146904, 0.0, 0.0], [-7.073451, 12.251579, 0.0], [0.0, 0.0, 24.542726]], "positions": [[0.000122, 2.040103, 7.00016], [-0.000635, 0.000174, 8.800567], [-0.00377, 2.041377, 10.601847], [-1.769902, 5.105956, 7.000182], [-1.764452, 3.06555, 8.80033], [-1.769233, 5.103424, 10.603639], [3.536683, 2.042132, 7.003743], [0.000153, 6.120072, 8.801425], [3.535891, 2.042013, 10.601041], [1.769918, 5.105758, 7.000205], [1.764207, 3.065372, 8.802143], [1.773229, 5.106317, 10.602212], [-3.536793, 8.16599, 7.000315], [10.610495, 6.126207, 8.800969], [-3.536154, 8.16543, 10.604981], [-5.306725, 11.231571, 7.0], [-5.30053, 9.190509, 8.801936], [-5.304093, 11.233555, 10.597484], [3.3e-05, 8.167748, 7.003387], [-3.535856, 12.247582, 8.800829], [-0.002184, 8.166765, 10.594058], [-1.766855, 11.231514, 7.000187], [-1.773478, 9.191432, 8.801178], [-1.767025, 11.232038, 10.604463], [7.073511, 2.040334, 7.000051], [7.073467, -0.000736, 8.799915], [7.07543, 2.037014, 10.598715], [5.303498, 5.105635, 7.000191], [5.30875, 3.064948, 8.801914], [5.301681, 5.104758, 10.602521], [10.609991, 2.041906, 7.003668], [7.072592, 6.121468, 8.801007], [10.612839, 2.043758, 10.59995], [8.843341, 5.105774, 7.000088], [8.838362, 3.065497, 8.801617], [8.841162, 5.10897, 10.599581], [3.536557, 8.166074, 7.000168], [3.537006, 6.1262, 8.80037], [3.537964, 8.168399, 10.602402], [1.766937, 11.231549, 7.000284], [1.772651, 9.191933, 8.801753], [1.765374, 11.233116, 10.604375], [7.073607, 8.167814, 7.003667], [3.536519, 12.246888, 8.802378], [7.073659, 8.167052, 10.600452], [5.306599, 11.231663, 7.000172], [5.301296, 9.190636, 8.800725], [5.305821, 11.22754, 10.601639], [9.616405, 1.244294, 17.54197], [11.478078, 1.460298, 16.020947], [9.615259, 1.242492, 14.32779], [9.24482, 4.468297, 17.542315], [11.107024, 4.683363, 16.020867], [9.246694, 4.466133, 14.332834], [6.638501, 2.534942, 17.542653], [8.499891, 2.748559, 16.022219], [6.636441, 2.537131, 14.333278], [4.03252, 0.598867, 17.541863], [5.893806, 0.814798, 16.020856], [4.032077, 0.598662, 14.326565], [6.265545, 5.757682, 17.542019], [8.128975, 5.973345, 16.021579], [6.269604, 5.759869, 14.328718], [3.661222, 3.823304, 17.541388], [5.521566, 4.040163, 16.021453], [3.660463, 3.824605, 14.325606], [1.054824, 1.889701, 17.542227], [2.91706, 2.104391, 16.021105], [1.05885, 1.889773, 14.329958], [5.521871, 12.207269, 17.542329], [0.310445, 0.170422, 16.022518], [5.522384, 12.209965, 14.330325], [5.893842, 8.982372, 17.542061], [7.754868, 9.196568, 16.021518], [5.891899, 8.984068, 14.326839], [3.288757, 7.047362, 17.542202], [5.149721, 7.263025, 16.020432], [3.286905, 7.044194, 14.329166], [0.681364, 5.113918, 17.542244], [2.5429, 5.32766, 16.021283], [0.67921, 5.113695, 14.329314], [12.223918, 3.179424, 17.541914], [-0.062361, 3.393912, 16.020626], [12.223316, 3.178615, 14.324766], [2.916311, 10.272117, 17.541672], [4.777447, 10.487939, 16.021074], [2.917769, 10.271754, 14.326288], [0.310543, 8.337708, 17.542726], [2.17275, 8.552263, 16.022029], [0.312111, 8.339046, 14.335757], [-2.296294, 6.402407, 17.541911], [-0.435422, 6.618562, 16.022009], [-2.297511, 6.405681, 14.327509], [-0.062295, 11.561426, 17.541957], [1.799085, 11.776153, 16.020762], [-0.061191, 11.56293, 14.325864], [-2.668368, 9.627827, 17.542006], [-0.806697, 9.843179, 16.021241], [-2.667897, 9.626742, 14.326045], [8.873159, 7.693164, 17.541786], [-3.412955, 7.90827, 16.020912], [8.873141, 7.69248, 14.326165], [-5.64503, 10.915889, 17.54264], [-3.784938, 11.131205, 16.020882], [-5.648655, 10.914747, 14.334825]]}}, "notes_on_the_results": {"warnings": ["One barrier is too near zero for this method to settle the type of alignment."]}, "run_times": ["r²SCAN+rVV10 relaxation of a free sheet in VASP, on 5×5 k-points (12 atoms): 1,601 s on 16 vCPUs (AMD EPYC).", "r²SCAN and HSE06 bands of a free sheet in VASP, on 6×6 k-points (12 atoms): 385 s on 60 vCPUs (Intel Xeon).", "r²SCAN bands of a free sheet with spin–orbit coupling in VASP, on 6×6 k-points (12 atoms): 180 s on 60 vCPUs (Intel Xeon).", "r²SCAN+rVV10 relaxation of a free sheet in VASP, on 10×10 k-points (3 atoms): 259 s on 16 vCPUs (AMD EPYC).", "r²SCAN and HSE06 bands of a free sheet in VASP, on 18×18 k-points (3 atoms): 279 s on 16 vCPUs (Intel Xeon).", "r²SCAN bands of a free sheet with spin–orbit coupling in VASP, on 36×36 k-points (3 atoms): 435 s on 16 vCPUs (Intel Xeon).", "r²SCAN+rVV10 search for the stack's spacing in VASP, on 2×2 k-points (105 atoms): 5,590 s on 60 vCPUs (AMD EPYC).", "r²SCAN+rVV10 relaxation of the stack in VASP, on 2×2 k-points (105 atoms): 12,529 s on 60 vCPUs (Intel Xeon).", "r²SCAN+rVV10 energy and dipole of the stack in VASP, on 2×2 k-points (105 atoms): 7,994 s on 60 vCPUs (Intel Xeon).", "r²SCAN+rVV10 energy and dipole of the stack's lower sheet in VASP, on 2×2 k-points (48 atoms): 873 s on 60 vCPUs (AMD EPYC).", "r²SCAN+rVV10 energy and dipole of the stack's upper sheet in VASP, on 2×2 k-points (57 atoms): 1,121 s on 60 vCPUs (AMD EPYC)."]}